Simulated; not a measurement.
{"formula": "Mg2Ir5InB2", "space_group": "P4/mbm", "property": "orbital make-up of the electronic states", "method": {"name": "r²SCAN, with Löwdin's projections of the states", "program": "our DFT code", "known_error": "In our tests on 61 crystals, our DFT code and VASP agreed within 0.05 eV on a centre and 1 point on a share nine times in ten, but another choice of orbitals often changes a share by 10 to 60% of itself, and typically moves a centre by 0.1 eV, or by 0.3 for an early metal's d and 0.7 for a metal's p."}, "notes": ["Our DFT code projects the states on free atoms' orbitals, made orthogonal by Löwdin's method, and our own script averages over energy, so counts and shares are approximate.", "A shell's centre is the mean energy of the middle 80% of its filled states, over all its element's atoms, and its marks are the means around their 10% and 90% points. Its count includes its share of the bonds, so a formally empty shell has one too.", "Energies are from the Fermi level, and states are counted down to −12 eV, or −17 for In 5s, In 5p and B 2p. A shell may have gaps between its marks, so its centre is a mean and needn't be a level. Weight in a distant band can pull a mark far out, and the centre too.", "Densities of states are of both spins, and are converged to about 5%, except beside narrow peaks and in dips. Those at the Fermi level are averaged over about 0.1 eV, so beside a steep edge they take in its tail.", "The rest of the states lies in shells that aren't named, such as most elements' outer s, or in no orbital, as between the atoms. Most metals' empty p shells aren't projected on, so their neighbours' counts and shares take in part of that weight.", "These states are calculated without spin–orbit coupling, which would split In 5p and Ir 5d."], "values": {"filled_shells": {"Ir 5d": {"electrons_per_atom": 8.1, "centre_eV": -3.01, "lower_mark_eV": -6.1, "upper_mark_eV": -0.9}, "In 5s": {"electrons_per_atom": 1.1, "centre_eV": -7.08, "lower_mark_eV": -9.5, "upper_mark_eV": -3.8}, "In 5p": {"electrons_per_atom": 2.5, "centre_eV": -4.09, "lower_mark_eV": -7.9, "upper_mark_eV": -1.1}, "B 2p": {"electrons_per_atom": 2.6, "centre_eV": -5.2, "lower_mark_eV": -7.7, "upper_mark_eV": -1.6}}, "states_at_the_fermi_level_per_eV_per_atom": 0.25, "mean_states_per_eV_per_atom_in_ranges_from_the_fermi_level": {"−1.5 to 0 eV": 0.72, "−0.3 to 0 eV": 0.28, "0 to 0.3 eV": 0.2, "0 to 1.5 eV": 0.22}, "shares_at_the_fermi_level_percent": {"Ir 5d": 58, "B 2p": 13, "In 5p": 8, "In 5s": 1, "the rest": 21}, "states_at_the_fermi_level_per_eV_per_atom_of_its_element": {"Ir 5d": 0.29, "In 5s": 0.014, "In 5p": 0.2, "B 2p": 0.16}}, "structure": {"cell": {"a": 9.633, "c": 2.96}, "sites": [["Mg", "4g", 0.1775, 0.6775, 0], ["Ir", "2c", 0, 0.5, 0.5], ["Ir", "8j", 0.0713, 0.2241, 0.5], ["In", "2a", 0, 0, 0], ["B", "4g", 0.3776, 0.8776, 0]], "relaxed_in": "r²SCAN", "starting_structure": "a calculated one from the Alexandria database"}, "ground_state": {"method": "r²SCAN", "program": "our DFT code", "energy_above_hull_meV_per_atom": 0, "magnetic_order": "none"}, "notes_on_the_results": {"notes": ["Within 1.5 eV of the Fermi level the density of states, per eV and atom and averaged over about 0.1 eV, is highest (1.11) at the lower end of that range. Within 1.5 eV of the Fermi level it is lowest (0.14) at +0.50 eV."]}, "run_times": {"this_property": ["Our DFT code, r²SCAN single point with density of states (20 atoms, 192 k-points, 1,078-point k-mesh for the density of states): 57 s on 16 vCPUs (Intel Xeon)."]}}